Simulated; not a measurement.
{"material": "amorphous La₃₄Nb₃₃Ti₃₃ oxide", "family": "optical oxide films and glasses", "design": {"base": "Ti", "second": "Nb", "second_percent": 33, "third": "La", "third_percent": 34, "fourth": null, "fourth_percent": 0}, "nominal_atomic_percent": {"La": 11.35, "Nb": 11.02, "O": 66.61, "Ti": 11.02}, "method": "One cell of this glass, which learned potentials quenched from the melt and DFT then relaxed. One cell's values scatter about the glass's. Springs kept the hot anions from pairing. So fast a quench leaves more disorder than a real glass has, and the composition may really crystallise or unmix. VASP then calculated the cells in r²SCAN+rVV10 at one k-point, without spin. A cell counts as relaxed if no force is over 0.15 eV/Å. A learned potential proposes how the ions follow a strain or a field, and directions in which it slides are pinned. That can leave one cell's modulus a fifth too high. The moduli are Voigt's averages, an upper bound. Neighbours are counted within 1.32 times the cation's usual distance to its three nearest anions, and their means are over the cations. The mean bond length averages each kind of bond's median. The formation energy is from the elements' crystals and molecules, whose runs had their own cutoff and k-meshes, with no correction. The electrons' responses are plain r²SCAN's. The spectrum is of independent electrons on a finer mesh, with the empty bands raised by HSE06's shift. Tauc's line is fitted where α is 30,000 to 200,000 per cm, and no gap is given where it ends well below the cells' lowest transitions. The index is at 633 nm, from ε∞ in a finite field, with that spectrum's dispersion.", "check_against_measurements": {"summary": "Against measurements on dense films and bulk glasses of oxides and oxynitrides, this method's mean error, and its root-mean-square error in a change, were: density 1% low and 5% (45 cases); Young's modulus 18% low and 21% (29 cases); index 1% high and 3% (34 cases); dielectric constant κ 3% low and 37% (76 cases); Tauc gap 13% low and 23% (31 cases, and 1 with no value). Over amorphous materials of all sorts, they were 1% high and 2% for 50 bond lengths, and 1% high and 13% for 53 coordination numbers. No formation energy or thermal conductivity was compared.", "properties": {"density": {"bar": "met", "least_change_taken_as_resolved": "12%"}, "Young's modulus": {"bar": "missed, with an error in a change of 21% (23% among films), against a bar of 11% and 64% for predicting no change", "least_change_taken_as_resolved": "26%"}, "refractive index": {"bar": "missed, with an error in a change of 4.1% among films, against a bar of 3.5% and 19% for predicting no change", "least_change_taken_as_resolved": "7%"}, "dielectric constant κ": {"bar": "missed, with an error in a change of 37% (45% among films), against a bar of 15% and 90% for predicting no change", "least_change_taken_as_resolved": "57%"}, "Tauc gap": {"bar": "missed, with an error in a change of 23%, against a bar of 9% and 39% for predicting no change", "least_change_taken_as_resolved": "26%"}, "mean bond length": {"bar": "missed, with an error in a change of 2.7% among films, against a bar of 2% and 22% for predicting no change", "least_change_taken_as_resolved": "4%"}, "mean coordination number": {"bar": "missed, with an error in a change of 13% (15% among films), against a bar of 10% and 69% for predicting no change", "least_change_taken_as_resolved": "17%"}}}, "known_limit": "In the comparison with measurements, five of nine films with much La or Zr had a calculated κ of 1.6 to 1.8 times the measured one, though two of LaLuO₃ had a third too little. So a rise in κ that comes from adding either may not be real.", "atoms_in_the_cell": {"La": 11, "Nb": 11, "O": 66, "Ti": 11}, "density_g_per_cm3": 5.144, "youngs_modulus_gpa": 95.403, "mean_coordination": 6.424, "mean_bond_length_angstrom": 2.195, "formation_energy_ev_per_atom": -3.366, "static_dielectric_constant": 23.891, "refractive_index": 2.189, "tauc_gap_ev": 4.439, "bulk_modulus_gpa": 89.187, "shear_modulus_gpa": 36.091, "electronic_dielectric_constant": 4.581, "hse06_gap_between_levels_at_gamma_ev": 4.455, "failures": [], "structure_from_the_learned_potential": {"cubic_cell_side_angstrom": 11.063, "positions_angstrom": {"La": [[6.637, 5.148, 0.318], [10.536, 7.367, 1.783], [10.217, 5.085, 8.028], [9.361, 3.083, 4.082], [7.714, 11.004, 7.977], [4.194, 0.71, 6.31], [7.953, 7.379, 6.04], [0.71, 1.544, 9.212], [1.244, 8.551, 8.834], [4.576, 10.401, 2.774], [8.475, 10.878, 1.111]], "Nb": [[3.97, 7.758, 0.63], [2.377, 5.132, 0.933], [3.893, 10.75, 9.416], [1.454, 10.715, 1.066], [4.209, 4.152, 5.605], [7.903, 0.027, 4.544], [5.55, 7.369, 8.733], [10.72, 10.826, 6.014], [8.754, 7.949, 10.043], [0.281, 5.881, 4.826], [2.214, 8.65, 4.679]], "O": [[3.604, 4.604, 7.669], [8.002, 4.453, 9.154], [3.586, 7.843, 3.676], [5.449, 3.287, 1.388], [3.699, 7.398, 8.099], [1.271, 6.233, 8.253], [3.912, 6.024, 1.863], [1.809, 10.502, 10.202], [3.349, 10.143, 4.871], [5.407, 3.286, 9.816], [5.4, 8.378, 1.68], [2.906, 10.268, 7.912], [1.972, 7.826, 6.277], [10.925, 9.905, 1.449], [2.144, 7.077, 0.4], [4.199, 0.743, 0.047], [9.507, 1.143, 9.363], [4.309, 6.055, 5.528], [2.922, 9.404, 1.355], [2.967, 2.707, 5.682], [8.247, 3.241, 0.502], [0.613, 9.862, 4.718], [9.094, 0.678, 3.164], [10.512, 3.024, 1.984], [6.493, 8.627, 7.75], [8.13, 4.803, 6.398], [5.036, 4.276, 3.899], [10.299, 3.526, 9.993], [10.292, 5.309, 3.455], [4.638, 6.466, 10.451], [6.469, 0.147, 5.786], [1.949, 5.05, 5.575], [7.611, 2.335, 7.981], [6.953, 7.207, 10.159], [10.671, 4.11, 5.805], [0.991, 7.314, 3.704], [6.54, 6.146, 2.486], [4.577, 1.437, 3.928], [7.203, 2.178, 4.111], [0.88, 1.126, 6.578], [10.607, 7.905, 10.466], [5.525, 3.27, 6.552], [0.977, 3.393, 7.815], [9.31, 1.09, 5.79], [0.887, 1.437, 0.588], [2.731, 4.092, 10.488], [10.327, 6.752, 6.054], [8.416, 9.731, 9.857], [6.211, 0.962, 1.84], [6.149, 7.621, 4.388], [0.522, 5.232, 0.915], [7.146, 9.901, 3.226], [5.371, 0.158, 8.448], [4.375, 9.009, 10.095], [2.284, 3.734, 2.257], [2.136, 0.61, 2.574], [9.023, 7.246, 8.333], [8.826, 9.757, 5.63], [7.168, 1.18, 10.423], [9.041, 5.799, 0.553], [8.748, 7.556, 3.664], [6.117, 5.878, 7.841], [3.23, 1.765, 8.723], [0.618, 2.333, 4.188], [8.361, 8.436, 1.159], [10.76, 10.008, 7.653]], "Ti": [[7.315, 7.886, 2.714], [4.958, 6.446, 3.671], [1.155, 2.307, 2.452], [9.921, 4.166, 0.603], [3.771, 3.433, 9.11], [5.668, 1.821, 0.245], [2.689, 6.187, 7.187], [1.118, 2.989, 6.065], [8.414, 2.563, 9.727], [5.73, 2.482, 3.131], [7.042, 4.093, 7.582]]}}, "structure_relaxed_by_dft": {"cubic_cell_side_angstrom": 11.008, "positions_angstrom": {"La": [[6.545, 5.14, 0.31], [10.547, 7.345, 1.778], [10.153, 5.037, 7.98], [9.312, 3.075, 4.041], [7.686, 10.907, 7.964], [4.165, 0.701, 6.3], [7.913, 7.341, 6.03], [0.696, 1.522, 9.157], [1.173, 8.518, 8.713], [4.575, 10.376, 2.751], [8.46, 10.813, 1.086]], "Nb": [[3.956, 7.721, 0.645], [2.389, 5.082, 0.944], [3.863, 10.674, 9.383], [1.462, 10.667, 1.057], [4.17, 4.135, 5.559], [7.843, 0.066, 4.516], [5.514, 7.352, 8.674], [10.64, 10.775, 5.962], [8.741, 7.83, 10.069], [0.273, 5.848, 4.803], [2.206, 8.618, 4.626]], "O": [[3.587, 4.581, 7.624], [7.927, 4.431, 9.108], [3.569, 7.8, 3.583], [5.364, 3.276, 1.38], [3.664, 7.387, 8.047], [1.248, 6.202, 8.205], [3.983, 5.928, 1.825], [1.802, 10.446, 10.13], [3.371, 10.077, 4.839], [5.361, 3.261, 9.768], [5.407, 8.304, 1.682], [2.903, 10.189, 7.856], [1.956, 7.777, 6.215], [10.887, 9.853, 1.488], [2.126, 7.041, 0.568], [4.16, 0.711, 0.092], [9.444, 1.102, 9.371], [4.246, 6.044, 5.478], [2.953, 9.382, 1.308], [2.944, 2.679, 5.666], [8.184, 3.282, 0.536], [0.617, 9.821, 4.672], [9.048, 0.701, 3.134], [10.473, 3.02, 1.947], [6.454, 8.609, 7.683], [8.108, 4.766, 6.352], [5.045, 4.285, 3.878], [10.231, 3.488, 9.942], [10.225, 5.287, 3.421], [4.544, 6.409, 10.367], [6.416, 0.162, 5.757], [1.941, 4.999, 5.534], [7.594, 2.307, 7.955], [6.865, 7.189, 10.088], [10.618, 4.082, 5.767], [1.005, 7.262, 3.679], [6.585, 6.114, 2.478], [4.536, 1.479, 3.906], [7.169, 2.16, 4.114], [0.861, 1.114, 6.563], [10.619, 7.949, 10.415], [5.492, 3.251, 6.511], [0.988, 3.382, 7.789], [9.255, 1.115, 5.751], [0.881, 1.428, 0.578], [2.654, 4.012, 10.437], [10.285, 6.729, 6.041], [8.355, 9.613, 9.85], [6.198, 0.974, 1.854], [6.13, 7.594, 4.382], [0.519, 5.196, 0.91], [7.123, 9.853, 3.21], [5.345, 0.177, 8.441], [4.407, 8.947, 10.046], [2.255, 3.74, 2.307], [2.162, 0.607, 2.558], [9.008, 7.175, 8.334], [8.772, 9.732, 5.622], [7.127, 1.175, 10.395], [9.021, 5.868, 0.361], [8.756, 7.551, 3.685], [6.081, 5.857, 7.751], [3.194, 1.73, 8.699], [0.597, 2.273, 4.168], [8.351, 8.372, 1.175], [10.647, 9.991, 7.623]], "Ti": [[7.321, 7.857, 2.732], [4.944, 6.432, 3.633], [1.143, 2.286, 2.443], [9.862, 4.182, 0.568], [3.723, 3.41, 9.066], [5.612, 1.805, 0.256], [2.681, 6.161, 7.146], [1.108, 2.954, 6.037], [8.353, 2.536, 9.692], [5.704, 2.498, 3.113], [6.995, 4.074, 7.527]]}}, "run_times": ["melt and quench on the learned potential PET-MAD-S 1.6 (with VASP's single points, to correct its pressure), 6 runs (98 to 99 atoms): 7,803 to 8,325 s each on 4 vCPUs (AMD EPYC).", "r²SCAN+rVV10 relaxation in VASP, 6 runs (98 to 99 atoms): 557 to 2,413 s each on 16 vCPUs (AMD EPYC, Intel Xeon).", "r²SCAN response to a field in VASP, 4 runs (99 atoms): 2,609 to 4,081 s each on 16 vCPUs (AMD EPYC, Intel Xeon).", "r²SCAN+rVV10 force constants in VASP, 4 runs (99 atoms): 1,014 to 1,453 s each on 16 vCPUs (AMD EPYC).", "r²SCAN+rVV10 elastic constants in VASP, 6 runs (98 to 99 atoms): 1,638 to 3,488 s each on 16 vCPUs (AMD EPYC, Intel Xeon).", "HSE06 levels in VASP, 4 runs (99 atoms): 336 to 508 s each on 16 vCPUs (AMD EPYC, Intel Xeon).", "r²SCAN optical spectrum in VASP, 4 runs (99 atoms): 739 to 1,395 s each on 16 vCPUs (AMD EPYC, Intel Xeon)."]}